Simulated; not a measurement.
{"formula": "AlO(OH)", "space_group": "Cmc2_1", "property": "spontaneous polarisation and its reversal", "method": {"name": "r²SCAN+rVV10, by the Berry phase along a path from a relaxed non-polar structure, at 0 K", "program": "The DFT code, with our own scripts for that structure, the path, the branch and the barrier", "known_error": "In our only test against measurement of a route that moves protons, the tilting of thiourea's molecules, the polarisation was 1.9 times the measured one, and in ice a route that passes them between molecules gave one opposite to the molecules' own dipoles."}, "notes": ["The polarisation is the change from the reference, a non-polar structure halfway to the reversed crystal, on the one branch that the Berry phase follows over 5 points of a path from there to the crystal, which are interpolated and not relaxed. It is the charge that this route carries, and one that moves other atoms, or turns whole molecules, can give another size or the opposite sign.", "Protons move on this route. One that turns whole molecules or groups right over isn't tried, and may be far easier, with a polarisation of another size or the opposite sign.", "The reference was relaxed with its symmetry held, and is given with its own axes, origin and order of sites.", "The reference is the top of the path. Another route could be easier.", "The ideal field comes from the path's steepest slope of the energy against the polarisation, with the whole crystal turning over at once. Real crystals switch at far lower fields, by moving the walls between domains, if they don't break down first.", "Of three far references that were found, DFT was given only the one that a learned potential, PET-OMat, chose after relaxing each itself. No value here is the potential's.", "References were sought only in the crystal's primitive cell. An antipolar order that needs a larger cell wasn't tried, and could lie far lower, even below the crystal.", "The remaining notes are on the crystal's structure and ground state.", "A real form can lie above another if it is made at high pressure or temperature. DFT can also misrank two forms, as r²SCAN puts rutile above anatase, and hcp Co above bcc.", "The gap in r²SCAN+rVV10 is typically 20 to 30% too narrow, by our tests."], "caution": "Some of these results are doubtful; see the notes after them.", "values": {"spontaneous_polarisation_μC_per_cm2": 24.5, "switching_barrier_upper_bound_meV_per_atom": 34.2, "polar_well_depth_upper_bound_meV_per_atom": 34.2, "ideal_switching_field_upper_bound_MV_per_cm": 44.0, "its_components_along_the_axes_μC_per_cm2": {"c": -24.5}, "quanta_between_branches_μC_per_cm2": {"c": 93.5}, "shifts_along_the_polarisation_Å": {"Al": -0.01, "O1": -0.01, "O2": 0.01, "H": 0.22}, "reference_band_gap_eV": 6.61, "reference_energy_above_the_crystal_meV_per_atom": 34.2, "reference_structure": {"space_group": "Cmcm", "cell": {"a": 2.853, "b": 11.352, "c": 3.693}, "sites": [["Al", "4c", 0, 0.3229, 0.25], ["O", "4c", 0, 0.706, 0.25], ["O", "4c", 0, 0.9318, 0.25], ["H", "4a", 0, 0, 0]]}}, "structure": {"cell": {"a": 2.86, "b": 11.986, "c": 3.696}, "sites": [["Al", "4a", 0, 0.1811, 0], ["O", "4a", 0, 0.2089, 0.5005], ["O", "4a", 0, 0.4214, 0.496], ["H", "4a", 0, 0.479, 0.6886]], "relaxed_in": "r²SCAN+rVV10", "starting_structure": "a measured one from the Crystallography Open Database"}, "ground_state": {"method": "r²SCAN+rVV10", "program": "dft", "energy_above_hull_meV_per_atom": 14, "magnetic_order": "none"}, "notes_on_the_results": {"notes": ["The shifts of the crystal's sites run from the reference to the crystal, and are measured from the mean of the O atoms. The largest shift in any direction is 0.33 Å, of H.", "The path has a gap at every point that was calculated.", "The search went on to far references, which take a large shear, or a shift of over 1.2 Å for some atom or 0.56 Å as a root mean square, but any that DFT was given couldn't be relaxed, or changed too far as it relaxed.", "The remaining notes are on the crystal's structure and ground state.", "The crystal lies 14 meV per atom above another structure of this formula, a measured one (COD 9005758) in space group Pnma."]}, "run_times": {"this_property": ["r²SCAN+rVV10 relaxation (8 atoms, 162 k-points, 9 steps): 10 s on 4 vCPUs (Intel Xeon).", "r²SCAN+rVV10 relaxation, 2 runs (8 atoms): 4 s (140 k-points, 3 steps) and 15 s (126 k-points, 16 steps) on 16 vCPUs (Intel Xeon).", "r²SCAN+rVV10 single point (8 atoms, 640 k-points): 9 s on 4 vCPUs (Intel Xeon).", "r²SCAN+rVV10 single point (8 atoms, 576 k-points): 5 s on 16 vCPUs (Intel Xeon).", "r²SCAN+rVV10 single point with band energies, 2 runs (8 atoms, 162 k-points): 5 s (bands at 190 k-points) and 6 s (bands at 16 k-points) on 4 vCPUs (Intel Xeon).", "r²SCAN+rVV10 single point with Berry-phase polarisation, 5 runs (8 atoms, 567 k-points): 4 to 11 s each on 4 vCPUs (Intel Xeon), summing to 36 s.", "The learned potential PET-OMat, screening of polarisation-switching paths (8 atoms, 3 paths): 18 s on 4 vCPUs (Intel Xeon).", "Together these used 12 vCPU-minutes."]}}